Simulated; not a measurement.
{"formula": "NiPd2Te2", "space_group": "Ibam", "property": "plasma frequency and Fermi velocity", "method": {"name": "r²SCAN", "program": "The DFT code and BoltzTraP2 26.3.1", "known_error": "In our tests on 28 metals, its plasma frequencies missed the measured ones by 13% in the median and were mostly too high, most of all in the magnets Fe and FeSn, at 1.7 and 2.6 times the measured."}, "notes": ["BoltzTraP2 interpolated the bands from 3449 irreducible k-points. The sums over the Fermi surface are at 300 K, without spin–orbit coupling. The plasma frequency is Drude's, unscreened. All electrons are taken to have one mean free path λ, which isn't calculated. Correlations that make electrons heavier are left out."], "structure": {"cell": {"a": 6.36, "b": 11.462, "c": 5.123}, "sites": [["Ni", "4a", 0, 0, 0.25], ["Pd", "8j", 0.132, 0.3953, 0], ["Te", "8j", 0.2213, 0.1441, 0]], "relaxed_in": "r²SCAN", "starting_structure": "a calculated one from the Materials Project"}, "values": {"plasma_frequency_eV": 3.57, "rms_fermi_velocity_1e5_m_per_s": 4.22, "resistivity_times_mean_free_path_1e-16_ohm_m2": 17.9, "lowest_plasma_frequency_eV": 3.35, "highest_plasma_frequency_eV": 3.89, "resistivity_times_mean_free_path_along_best_axis_1e-16_ohm_m2": 16.5, "resistivity_times_mean_free_path_along_worst_axis_1e-16_ohm_m2": 19.2}, "ground_state": {"method": "r²SCAN", "program": "dft", "energy_above_hull_meV_per_atom": 21, "magnetic_order": "none"}, "notes_on_the_results": {"notes": ["The plasma frequency is 3.89 eV along b, 3.44 along a and 3.35 along c, with a root mean square of 3.57.", "The resistivity times λ is 16.5 × 10⁻¹⁶ Ω m² along b, 18.1 along a and 19.2 along c, with a harmonic mean of 17.9."]}, "run_times": {"this_property": ["r²SCAN single point with band energies, 13 runs (10 atoms, 240 k-points): from 9 s (bands at 77 k-points) to 31 s (bands at 862 k-points) on 16 vCPUs (AMD EPYC), summing to 4.7 min.", "BoltzTraP2, band interpolation and Boltzmann transport, 4 runs (10 atoms, 6 bands): from 4 s (77 irreducible k-points) to 16 s (1,268 irreducible k-points) on 4 vCPUs (AMD EPYC), summing to 35 s.", "BoltzTraP2, band interpolation and Boltzmann transport (10 atoms, 6 bands, 3,449 irreducible k-points): 76 s on 32 vCPUs (AMD EPYC).", "Together these used 2.0 vCPU-hours."]}}